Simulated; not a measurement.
{"formula": "K3(HF)2(HSO4)(SO4)", "space_group": "C2", "property": "relaxed structure and formation energy", "method": {"name": "r²SCAN", "program": "dft", "known_error": "On oxides and halides in our tests, it missed measured formation enthalpies by 0.07 eV per atom and volumes by 1% on average. Its competing phases and elements may have used one too. Put on one zero, their energies agreed within 0.13 meV per atom in nine of ten, but about one magnetic run in fifty ended in another state."}, "notes": ["The hull is built from a list of measured and predicted phases of these elements, in the same method. Most of those were relaxed by a learned potential and then loosely by DFT, which in a few left the potential's cell as it was.", "A label such as K1 counts that element's sites, in the structure's order.", "The gap in r²SCAN is typically 20 to 30% too narrow, by our tests."], "values": {"formation_energy_eV_per_atom": -1.841, "energy_above_hull_meV_per_atom": 0, "cohesive_energy_eV_per_atom": 4.06, "band_gap_eV": 6.4, "gap_is_direct": false, "least_direct_gap_eV": 6.41, "density_g_per_cm3": 2.39, "volume_Å3_per_atom": 13.53, "magnetic_order": "none", "dimensions_of_bonding": 3, "is_polar": true, "nearest_neighbours_Å": {"H–F": 1.0, "H–O": 1.01, "S–O": 1.46, "K–O": 2.66, "K–F": 2.73}, "neighbours": {"K1": "2 F at 2.76 Å and 8 O at 2.77 to 3.13 Å", "K2": "2 F at 2.75 Å and 8 O at 2.84 to 3.38 Å [2 more O at 4.02 Å]", "K3": "2 F at 2.76 Å and 7 O at 2.82 to 3.37 Å [2 more O at 3.59 to 3.63 Å]", "K4": "6 O at 2.66 to 2.98 Å and 2 F at 2.73 Å", "H1 and H3": "1 F at 1.00 to 1.01 Å and 1 O at 1.38 to 1.41 Å", "H2": "1 O at 1.01 Å, facing 1 O at 1.59 Å (O–H···O 177°)", "S1 and S2": "4 O at 1.46 to 1.58 Å", "O1 and O3": "1 H at 1.38 to 1.41 Å, 1 S at 1.50 Å and 2 K at 2.77 to 2.84 Å", "O2": "1 H at 1.01 Å, 1 S at 1.58 Å and 2 K at 3.13 and 3.14 Å", "O4": "1 S at 1.48 Å and 2 K at 2.92 and 2.98 Å", "O5": "1 S at 1.46 Å and 4 K (3 at 2.82 to 2.95 and 1 at 3.37 Å)", "O6": "1 S at 1.46 Å and 3 K (1 at 2.66, 1 at 3.07 and 1 at 3.38 Å)", "O7 and O8": "1 S at 1.46 to 1.47 Å and 3 K at 2.66 to 2.94 Å", "F1 and F2": "1 H at 1.00 to 1.01 Å and 3 K at 2.73 to 2.76 Å"}, "shortest_distances_of_other_pairs_Å": {"K–S": 3.39, "K–K": 3.97}, "lowest_mixture_of_other_formulas": [{"formula": "KHSO4", "space_group": "Pbca", "share_of_atoms": 0.778, "formation_energy_eV_per_atom": -1.667, "structure_is_from": "the Materials Project"}, {"formula": "KHF2", "space_group": "I4/mcm", "share_of_atoms": 0.222, "formation_energy_eV_per_atom": -2.428, "structure_is_from": "the Materials Project"}], "energy_above_that_mixture_meV_per_atom": -5}, "structure": {"cell": {"a": 20.543, "b": 6.138, "c": 8.217, "beta": 109.89}, "sites": [["K", "2a", 0, 0, 0], ["K", "2b", 0, 0.227, 0.5], ["K", "4c", 0.16, 0.4495, 0.0707], ["K", "4c", 0.2283, 0.4575, 0.6632], ["H", "4c", 0.0061, 0.4783, 0.1759], ["H", "4c", 0.0816, 0.7635, 0.6523], ["H", "4c", 0.1335, 0.1098, 0.3646], ["S", "4c", 0.0996, 0.7257, 0.3572], ["S", "4c", 0.1524, 0.9511, 0.862], ["O", "4c", 0.0572, 0.6292, 0.1868], ["O", "4c", 0.0789, 0.8552, 0.7521], ["O", "4c", 0.0802, 0.9607, 0.3566], ["O", "4c", 0.0833, 0.6119, 0.4976], ["O", "4c", 0.1452, 0.9946, 0.0297], ["O", "4c", 0.163, 0.1478, 0.7754], ["O", "4c", 0.1729, 0.7065, 0.3778], ["O", "4c", 0.2032, 0.7803, 0.8703], ["F", "4c", 0.0298, 0.36, 0.8373], ["F", "4c", 0.1695, 0.2215, 0.3676]], "relaxed_in": "r²SCAN", "before_relaxation": {"source": "a measured one from the Crystallography Open Database", "space_group": "C2", "cell": {"a": 20.567, "b": 6.177, "c": 8.257, "beta": 109.18}, "sites": [["K", "2a", 0, 0, 0], ["K", "2b", 0, 0.2325, 0.5], ["K", "4c", 0.1614, 0.4527, 0.0752], ["K", "4c", 0.2279, 0.4585, 0.6632], ["H", "4c", 0.003, 0.4595, 0.18], ["H", "4c", 0.078, 0.7955, 0.662], ["H", "4c", 0.145, 0.1465, 0.365], ["S", "4c", 0.099, 0.7297, 0.3581], ["S", "4c", 0.1535, 0.9522, 0.8622], ["O", "4c", 0.0571, 0.6332, 0.1896], ["O", "4c", 0.0802, 0.8638, 0.7535], ["O", "4c", 0.0796, 0.9628, 0.3564], ["O", "4c", 0.0823, 0.6173, 0.4986], ["O", "4c", 0.1463, 0.9974, 0.0286], ["O", "4c", 0.1658, 0.1436, 0.7773], ["O", "4c", 0.1724, 0.7105, 0.3797], ["O", "4c", 0.2024, 0.7791, 0.8695], ["F", "4c", 0.0307, 0.3637, 0.8386], ["F", "4c", 0.17, 0.2243, 0.369]]}}, "measured": ["Measured at an unlisted temperature: a = 20.567 Å, b = 6.177 Å, c = 8.257 Å and β = 109.18° (Troyanov et al., Zhurnal Neorganicheskoi Khimii 46, 1496, 2001; COD 1532294). The relaxed volume is 1.7% smaller. In the measured cell, the relaxed fractional coordinates put every atom but H within 0.07 Å of its measured place, and every H within 0.32 Å. A measured place of H is often rough, above all where it was found with X-rays, which hardly see H and put it too near the atom that it is bonded to."], "notes_on_the_results": {"notes": ["DFT reaches this structure both by itself and after a learned potential has taken the relaxation's first steps. No distortion of lower symmetry was looked for, except any that an order of spins or orbitals brings, so the crystal may be unstable against one.", "The formation energy is relative to bcc K, H₂ molecules, orthorhombic S₈, O₂ molecules and F₂ molecules.", "Another structure of this formula, one from the Materials Project in space group C2 too but with its atoms arranged differently, lies 568 meV per atom above the crystal.", "No moments survive from a start with parallel spins.", "The band gap is indirect, from a point near k = (0.33, 0, −0.3) to Γ. At their nearest, the two edges' k-points lie 0.23 Å⁻¹ apart. The least direct gap lies at Γ. Here k is in the reciprocal axes of the conventional cell."]}, "run_times": {"relaxation_and_ground_state": ["The learned potential PET-MAD, first guess at the structure, which DFT may not use (36 atoms): 21 s on 4 vCPUs (AMD EPYC).", "r²SCAN single point, 3 runs (36 atoms): from 17 s (24 k-points, spin-polarised) to 21 s (80 k-points) on 16 vCPUs (AMD EPYC), summing to 58 s.", "r²SCAN relaxation, 2 runs (36 atoms): 23 s (24 k-points, 8 steps) and 24 s (15 k-points, 10 steps) on 16 vCPUs (AMD EPYC).", "r²SCAN single point with band energies, 2 runs (36 atoms, 24 k-points): 16 s (bands at 20 k-points) and 43 s (bands at 75 k-points) on 16 vCPUs (AMD EPYC).", "Together these used 45 vCPU-minutes."]}}